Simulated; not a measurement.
{"formula": "Li2CrO4", "space_group": "R-3", "property": "refractive index and optical absorption", "method": {"name": "r²SCAN by independent particles, moved to HSE06's gap, without excitons, local fields, phonons or spin–orbit coupling", "program": "dft", "known_error": "In our tests on 54 crystals with direct gaps over 1.2 eV, it missed the refractive index measured below the gap by 3% on average, while Abbe numbers were about a quarter too high, and absorption near the edge was often only half the measured."}, "notes": ["The chromate ion also absorbs light below this gap, by an excitation within the ion, so the gap is no edge of absorption. The onsets and the Abbe number are then too high, and the index too low.", "The onsets share the error of HSE06's gap. We have no test on chromates, and in our tests on 35 oxides of other early transition metals with wide gaps, HSE06 lay 1.0 eV above the measured edge of absorption on average.", "Coordinates of k are in the reciprocal axes of the conventional cell.", "The remaining notes are on the crystal's structure and ground state.", "In a chromate or an alkali metal's vanadate, the gap in r²SCAN can be too wide, as four were by 15 to 23% in our tests."], "values": {"refractive_index_at_long_wavelengths": 1.92, "electronic_permittivity": 3.68, "refractive_index_at_589_nm": 1.99, "birefringence_at_long_wavelengths": 0.001, "birefringence_at_589_nm": 0.003, "abbe_number": 18, "onset_of_direct_absorption_at_1_per_μm_eV": 4.44, "onset_above_band_gap_eV": 0.04, "onset_of_direct_absorption_at_10_per_μm_eV": 4.5, "direct_absorption_at_589_nm_per_μm": 0, "efficiency_of_an_ideal_solar_cell_0.5_μm_thick_by_direct_absorption_percent": 0.0}, "structure": {"cell": {"a": 13.947, "c": 9.311}, "sites": [["Li", "18f", 0.0164, 0.2086, 0.0853], ["Li", "18f", 0.0183, 0.2127, 0.4173], ["Cr", "18f", 0.0135, 0.2104, 0.7503], ["O", "18f", 0.0044, 0.3231, 0.751], ["O", "18f", 0.0767, 0.2056, 0.8963], ["O", "18f", 0.0806, 0.2088, 0.6062], ["O", "18f", 0.1035, 0.216, 0.2516]], "relaxed_in": "r²SCAN", "starting_structure": "a measured one from the Crystallography Open Database"}, "ground_state": {"method": "r²SCAN", "program": "dft", "energy_above_hull_meV_per_atom": 0, "magnetic_order": "none"}, "notes_on_the_results": {"notes": ["Every transition is moved up by 1.19 eV, which makes the least direct gap 4.43 eV, as in HSE06. The band gap in HSE06 is 4.40 eV, and without phonons nothing is absorbed between the two.", "The transition across r²SCAN's least direct gap, at a point near k = (0.18, 0.1, 0.43), is forbidden or nearly so: its Kane energy 2|p|²/m is under 0.01 eV. The first transition at that point whose mean Kane energy is 1 eV or more lies 1.99 eV higher. But absorption is strong just above that gap, so the transition across the least direct gap doesn't describe the edge.", "Up to 11 eV, the mean ε₂, smoothed by 0.1 eV, has 5 peaks, of which the lowest in energy and the most prominent are 7.8 at 4.8 eV, 4.6 at 6.5 eV, 7.0 at 8.7 eV and 3.3 at 9.9 eV."]}, "run_times": {"this_property": ["HSE06 single point with band energies (42 atoms, 3×3×3 k-mesh, bands at 5 k-points): 58 s on 16 vCPUs (AMD EPYC).", "r²SCAN single point with independent-particle optics (42 atoms, 28 k-points, 279 bands, k·p interpolation between the k-points): 2.0 min on 4 vCPUs (AMD EPYC).", "r²SCAN single point with independent-particle optics (42 atoms, 28 k-points, 1 k-point for the optics, 93 empty bands): 15 s on 16 vCPUs (AMD EPYC).", "Together these used 28 vCPU-minutes."]}}